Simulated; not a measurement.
{"formula": "BeSnAs2", "space_group": "I-42d", "property": "point defect", "of": {"defect": "Li on Be's site"}, "method": {"name": "HSE06 supercell at one k-point, with the atoms held where r²SCAN left them after a search in PBEsol, and corrected for its size", "program": "VASP 6.6.1, with our DFT code for the band gap and the permittivities, and pydefect 0.10.1 for the correction", "known_error": "Only two deep acceptors' levels were checked, which were 0.06 and 0.13 eV deeper than measured."}, "notes": ["Charges from +1 to −1 were calculated, in a supercell of 48 atoms whose images lie 10.5 Å apart. There, at one mean-value k-point, away from Γ, VASP relaxed six defect structures with PBEsol, and then, with r²SCAN, the best at each charge that the defect held. A relaxation stops, often at its first step in the second functional, once it is predicted to gain under 4 meV more in the first or 8 meV in the second, and that gain is counted. One that runs out of steps may have up to 50 meV left. The size correction (after Kumagai and Oba) uses a static permittivity of 13.2 to 13.3 by axis.", "Only the nearest neighbours are listed, so longer bonds may be left out.", "A shallow level's depth isn't the hybrid's own, since the model takes its mass and permittivity from the study in r²SCAN.", "The remaining notes are on the crystal's structure and ground state.", "With spin–orbit coupling a gap in r²SCAN is usually too narrow, so it needn't be nearer the real one than the gap without."], "structure": {"cell": {"a": 5.613, "c": 11.295}, "sites": [["Be", "4a", 0, 0, 0], ["Sn", "4b", 0, 0, 0.5], ["As", "8d", 0.1974, 0.25, 0.125]], "relaxed_in": "r²SCAN", "starting_structure": "a calculated one from the Materials Project"}, "values": {"host_band_gap_eV": 1.33, "stable_charges": [0, -1], "transition_levels": [{"charges": "0/-1", "above_valence_band_eV": 0.03, "below_conduction_band_eV": 1.31, "kind": "shallow acceptor"}]}, "ground_state": {"method": "r²SCAN", "program": "our DFT code", "energy_above_hull_meV_per_atom": 0, "magnetic_order": "none"}, "notes_on_the_results": {"notes": ["VASP then ran HSE06 on two of the defect's structures and on the perfect cell, with the atoms held. Those are the states that were stable in r²SCAN or might become so, and the hybrid hasn't tested any other charge. The valence-band top is the perfect cell's highest level, moved by r²SCAN's step from its k-point to the true top, and the gap of 1.3 eV is HSE06's by our DFT code. These values leave out spin–orbit coupling, which narrows the ground state's gap by 0.11 eV.", "As the Fermi level rises through the gap, the defect's charge goes from 0 to −1. (0/−1) is shallow: no deeper state of its hole was found, and a hydrogen-like model with a calculated band mass of 0.38 free-electron masses binds it by roughly 0.029 eV. No positive state was found to be stable in the gap.", "Counting from the valence-band top, the study from r²SCAN's energies, in the same gap, has (0/−1) shallow, about 0.029 eV from the valence-band top by a hydrogen-like model.", "At a charge of −1, it has 4 As at 2.41 Å, where Be had 4 As at 2.28 Å.", "The remaining notes are on the crystal's structure and ground state.", "At its size, the gap in r²SCAN is typically 20 to 40% too narrow, by our tests, and can be under half the real one."]}, "run_times": {"this_property": ["Our DFT code, r²SCAN single point (8 atoms, 75 k-points): 9 s on 4 vCPUs (Intel Xeon Platinum 8375C).", "Our DFT code, HSE06 single point with band energies, 2 runs (8 atoms, 75 k-points, bands at 1 k-point): 29 s each on 16 vCPUs.", "Our DFT code, r²SCAN single point with band energies (8 atoms, 5×5×5 k-mesh, bands at 4 k-points): 6 s on 4 vCPUs (AMD EPYC).", "Our DFT code, r²SCAN DFPT Γ-point phonons, permittivity and Born charges with their ground state (8 atoms, 147 k-points, 8×8×8 k-mesh for the density and further k-points of its own for the field's response): 5.8 min on 4 vCPUs (Intel Xeon Platinum 8375C).", "pydefect, finite-size charge corrections, 7 runs: 2 s each on 4 vCPUs (AMD EPYC), summing to 14 s.", "Its runs, timed or not, include those on the perfect crystal, and the semilocal search for the defect's structures."]}}